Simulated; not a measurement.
{"material": "amorphous SiO₂/largely crystalline HfO₂ with an oxide layer of 75% La and 25% Rb", "family": "dipole layers between amorphous silica and largely crystalline hafnia", "design": {"dopant": "Rb", "codopant": "La", "share": 75}, "added_cations_1e14_per_cm2": {"La": 5.44, "Rb": 1.81}, "method": "Learned potentials made this structure. NEP89 quenched the two films, and PET-MAD relaxed them, and then, with every mass set to 25 u, melted the middle of the stack at 5000 K, held it at 3200 K for 4.5 ps, cooled it to 1400 K in 9 ps and then to 100 K, and relaxed it. r²SCAN at 500 eV (PAW, Γ point, dipole correction) then relaxed it for up to 12 steps, towards 0.12 eV/Å. Atoms tagged 0 stayed where the potentials put them, and those tagged 2 moved as one body. The undoped stacks' and crystalline oxides' values were calculated beforehand in the DFT code, with the same PAW files. A threshold shift is the vacuum step of a blank, which is the same stack with a layer of HfO₂, less this stack's.", "check_against_measurements": "This method missed its check: for six elements, differences between mean shifts were 0.32 V off, where 0.25 was allowed and predicting no change gives 0.44. That supports a large change's direction, and not its size. The other quantities are unchecked. No measured shift was compared for Rb.", "limits": "There is no silicon channel, gate metal or fixed charge, and the layer was put at the interface by hand. The potentials have no explicit long-range electrostatics. PET-MAD's energies favour large dipoles more than r²SCAN's do, so it probably exaggerates differences between layers. The slab's free faces can set its gap. The melt's height is fixed by an assumed volume for each oxide, which the added thickness mostly repeats.", "note": "This is one small glass. Its step scatters from glass to glass by 0.6 to 1.2 V, depending on the layer, so only the mean of many is a prediction. A state's shares are as the DFT code divides it among the atoms, and another division would give other shares.", "zero_of_the_shifts": "The blank only adds HfO₂ to HfO₂, which should shift nothing, yet its vacuum step lies 0.26 ± 0.05 V from that of the stack with no layer, for an unknown cause. So the zero of these shifts is unsure by about that much, and those from the blank were mostly more negative than the measured ones.", "threshold_shift_of_all_cells_V": {"mean": -1.153, "standard_error": 0.085, "cells": 126, "mean_from_the_stack_with_no_layer": -0.885}, "r2SCAN": {"vacuum_step_hafnia_less_silica_eV": -0.29, "slab_gap_eV": 4.242, "highest_filled_state_shares": {"Si": 0.0, "O": 0.95, "Hf": 0.04, "La": 0.01, "Rb": 0.0}, "lowest_empty_state_shares": {"Si": 0.11, "O": 0.58, "Hf": 0.1, "La": 0.18, "Rb": 0.03}, "threshold_shift_V": -0.958, "largest_force_left_eV_per_angstrom": 0.095, "dopants": {"La": {"effective_coordination_number": 5.66, "oxygen_bond_angstrom": 2.439, "share_of_its_oxygens_on_Si": 0.38, "share_of_its_oxygens_on_Hf": 0.66}, "Rb": {"effective_coordination_number": 7.6, "oxygen_bond_angstrom": 3.109, "share_of_its_oxygens_on_Si": 0.94, "share_of_its_oxygens_on_Hf": 0.25}}, "Si_O_Si_bridges": 42, "oxygens_on_one_Si": 12, "O_O_bonds": 0}, "structure_from_the_learned_potentials": {"cell_angstrom": [10.5, 10.5, 30.0], "elements": "Si O O O O O O Si O Si O O Si O Si Si O O O O O O O Si O Si Si Si O Si O O Si O Si O O O Si Si O O O O O O Si Si O O O O O O Si Si O O O O O Si Si O O O O Si O Si O Si Hf O O Hf O O Hf Hf Hf O O Hf O O Hf O O O O O O Hf Hf O O Hf O O O O O O O O Hf O O Hf O O Hf Hf O O Hf O O O O O O Hf O Hf O O O Hf O O O Hf Hf Hf Hf O O O O O Hf Hf La O La O O O O La O Rb Rb O La La O O La O", "tags": "111010101010111010011001010101100011111010010110000111001101001101000001211112221112221121212212111211121112221221221211222121111212212121212222111111111111111111", "positions_angstrom": [[8.323, 3.853, 11.868], [5.756, 0.394, 12.323], [10.167, 7.4, 13.053], [4.388, 4.452, 6.378], [1.848, 7.564, 11.592], [7.135, 4.186, 6.311], [2.117, 3.377, 11.815], [8.097, 5.47, 6.687], [7.553, 2.429, 12.299], [2.338, 1.19, 6.122], [6.428, 1.439, 10.09], [5.652, 2.505, 7.755], [5.608, 7.479, 9.948], [6.893, 6.516, 10.236], [0.097, 7.576, 14.7], [0.326, 8.301, 8.747], [2.218, 3.74, 17.058], [5.387, 7.601, 8.356], [7.51, 8.94, 7.289], [8.828, 10.469, 13.47], [4.906, 2.824, 11.831], [2.685, 3.723, 8.09], [7.8, 0.941, 7.88], [0.628, 2.881, 11.272], [9.202, 10.196, 5.734], [6.188, 1.804, 11.646], [0.176, 9.542, 6.065], [2.874, 8.203, 10.473], [9.549, 5.746, 5.986], [3.357, 2.269, 11.614], [4.082, 7.076, 10.416], [5.148, 8.707, 6.094], [6.307, 1.23, 8.527], [0.181, 9.492, 7.679], [10.334, 0.394, 13.112], [7.608, 5.91, 16.232], [10.11, 8.18, 10.253], [5.153, 6.641, 16.679], [7.318, 5.201, 9.383], [5.132, 10.328, 6.35], [7.996, 4.854, 13.05], [1.743, 5.409, 6.15], [5.978, 4.854, 8.592], [1.932, 8.535, 9.217], [0.517, 6.892, 7.957], [3.33, 1.917, 9.992], [6.189, 5.451, 16.973], [0.481, 6.482, 6.383], [0.49, 7.967, 5.597], [2.345, 2.781, 5.665], [3.814, 0.568, 5.805], [6.039, 8.75, 10.868], [0.058, 1.613, 12.086], [9.938, 3.935, 11.576], [2.765, 4.144, 6.52], [6.256, 7.944, 7.025], [7.672, 4.06, 10.414], [3.62, 9.569, 10.952], [8.501, 5.274, 8.262], [3.071, 1.126, 12.673], [6.557, 0.323, 5.687], [7.849, 10.387, 6.618], [4.991, 9.516, 11.884], [0.594, 9.686, 12.294], [1.267, 0.123, 5.493], [0.868, 2.585, 9.688], [5.297, 0.058, 7.976], [2.272, 2.344, 8.836], [1.971, 1.234, 7.706], [5.749, 4.013, 7.201], [7.004, 6.656, 6.406], [0.341, 8.177, 11.776], [9.947, 2.184, 24.072], [7.372, 9.292, 18.879], [1.836, 3.922, 20.715], [0.453, 5.837, 20.276], [3.198, 0.672, 16.338], [3.549, 3.932, 24.498], [2.106, 7.431, 22.977], [4.697, 5.681, 24.065], [3.087, 3.873, 19.049], [7.608, 1.694, 15.648], [1.899, 0.421, 20.905], [9.945, 5.683, 24.08], [5.947, 5.682, 22.48], [5.989, 0.43, 24.446], [5.694, 2.189, 20.416], [4.63, 7.535, 20.143], [8.797, 7.434, 24.507], [9.605, 5.328, 18.356], [8.8, 0.44, 24.507], [7.173, 0.508, 20.827], [8.798, 3.932, 24.502], [4.696, 9.178, 24.07], [0.722, 9.104, 20.368], [0.696, 9.176, 22.495], [4.629, 0.437, 20.733], [0.602, 4.896, 16.964], [7.121, 3.946, 20.808], [0.74, 3.934, 24.445], [9.938, 0.266, 20.314], [7.059, 2.168, 18.781], [9.816, 4.074, 20.622], [3.224, 9.18, 22.683], [9.987, 7.612, 19.706], [1.873, 9.418, 18.759], [3.234, 0.409, 19.276], [8.476, 2.184, 22.683], [0.74, 0.433, 24.445], [7.362, 7.433, 22.973], [1.648, 5.663, 18.669], [3.548, 7.431, 24.497], [9.948, 9.182, 24.082], [5.628, 5.742, 20.344], [8.475, 9.185, 22.696], [3.221, 5.681, 22.682], [8.375, 10.357, 15.47], [0.703, 2.182, 22.489], [7.022, 7.361, 20.841], [4.58, 3.873, 20.637], [0.695, 5.686, 22.493], [3.227, 2.18, 22.688], [5.99, 3.938, 24.445], [8.396, 0.55, 19.075], [3.549, 0.429, 24.501], [5.901, 9.146, 20.311], [1.798, 1.974, 18.934], [9.609, 2.32, 18.838], [0.247, 6.104, 15.432], [7.363, 0.434, 22.979], [1.764, 7.386, 20.879], [8.474, 5.684, 22.692], [5.988, 7.428, 24.441], [8.364, 3.906, 19.227], [7.36, 3.934, 22.973], [0.469, 2.201, 20.415], [4.696, 2.181, 24.078], [9.318, 10.472, 17.31], [5.95, 2.188, 22.495], [4.269, 5.42, 18.767], [0.739, 7.433, 24.455], [5.95, 9.177, 22.488], [2.111, 3.931, 22.972], [2.112, 0.43, 22.974], [3.524, 7.533, 18.101], [4.604, 8.732, 13.221], [0.937, 1.494, 16.745], [5.96, 3.928, 16.451], [4.674, 9.655, 18.548], [6.637, 9.756, 15.929], [9.376, 8.344, 15.469], [8.076, 3.841, 15.124], [4.337, 2.143, 18.742], [3.242, 5.998, 13.546], [7.214, 7.507, 13.535], [10.099, 3.378, 16.24], [8.465, 7.572, 17.769], [5.509, 1.276, 16.72], [1.568, 8.214, 14.806], [0.585, 0.646, 14.541], [2.873, 10.054, 14.272], [6.844, 5.434, 18.588]]}, "structure_after_r2SCAN": {"cell_angstrom": [10.5, 10.5, 30.0], "elements": "Si O O O O O O Si O Si O O Si O Si Si O O O O O O O Si O Si Si Si O Si O O Si O Si O O O Si Si O O O O O O Si Si O O O O O O Si Si O O O O O Si Si O O O O Si O Si O Si Hf O O Hf O O Hf Hf Hf O O Hf O O Hf O O O O O O Hf Hf O O Hf O O O O O O O O Hf O O Hf O O Hf Hf O O Hf O O O O O O Hf O Hf O O O Hf O O O Hf Hf Hf Hf O O O O O Hf Hf La O La O O O O La O Rb Rb O La La O O La O", "tags": "111010101010111010011001010101100011111010010110000111001101001101000001211112221112221121212212111211121112221221221211222121111212212121212222111111111111111111", "positions_angstrom": [[8.305, 3.813, 11.827], [5.732, 0.356, 12.281], [10.064, 7.24, 12.875], [4.388, 4.452, 6.378], [1.809, 7.427, 11.528], [7.135, 4.186, 6.311], [2.058, 3.271, 11.827], [8.097, 5.47, 6.687], [7.525, 2.392, 12.285], [2.338, 1.19, 6.122], [6.42, 1.434, 10.082], [5.652, 2.505, 7.755], [5.594, 7.443, 9.945], [6.878, 6.479, 10.246], [-0.016, 7.34, 14.512], [0.326, 8.301, 8.747], [1.882, 3.54, 16.77], [5.387, 7.601, 8.356], [7.51, 8.94, 7.289], [8.661, 10.224, 13.124], [4.878, 2.792, 11.835], [2.685, 3.723, 8.09], [7.8, 0.941, 7.88], [0.584, 2.796, 11.233], [9.202, 10.196, 5.734], [6.157, 1.767, 11.638], [0.176, 9.542, 6.065], [2.855, 8.12, 10.465], [9.549, 5.746, 5.986], [3.331, 2.214, 11.608], [4.069, 7.008, 10.377], [5.148, 8.707, 6.094], [6.307, 1.23, 8.527], [0.181, 9.492, 7.679], [10.158, 0.229, 12.874], [7.253, 5.763, 15.911], [10.053, 8.117, 10.186], [4.756, 6.451, 16.359], [7.323, 5.179, 9.383], [5.132, 10.328, 6.35], [7.882, 4.823, 12.957], [1.743, 5.409, 6.15], [5.978, 4.854, 8.592], [1.92, 8.523, 9.221], [0.517, 6.892, 7.957], [3.325, 1.897, 9.981], [5.843, 5.304, 16.668], [0.481, 6.482, 6.383], [0.49, 7.967, 5.597], [2.345, 2.781, 5.665], [3.814, 0.568, 5.805], [5.999, 8.717, 10.86], [-0.032, 1.45, 11.868], [9.925, 3.854, 11.613], [2.765, 4.144, 6.52], [6.256, 7.944, 7.025], [7.703, 3.991, 10.35], [3.571, 9.484, 10.982], [8.501, 5.274, 8.262], [3.072, 1.051, 12.636], [6.557, 0.323, 5.687], [7.849, 10.387, 6.618], [4.96, 9.476, 11.889], [0.581, 9.546, 12.192], [1.267, 0.123, 5.493], [0.857, 2.604, 9.641], [5.297, 0.058, 7.976], [2.272, 2.344, 8.836], [1.971, 1.234, 7.706], [5.749, 4.013, 7.201], [7.004, 6.656, 6.406], [0.297, 8.038, 11.679], [9.665, 2.028, 23.76], [7.096, 9.199, 18.587], [1.561, 3.76, 20.408], [0.142, 5.715, 19.96], [2.966, 0.399, 16.099], [3.267, 3.777, 24.187], [1.824, 7.275, 22.665], [4.415, 5.525, 23.753], [2.817, 3.689, 18.756], [7.194, 1.334, 15.278], [1.638, 0.248, 20.604], [9.663, 5.527, 23.769], [5.665, 5.526, 22.168], [5.707, 0.275, 24.134], [5.435, 2.026, 20.096], [4.346, 7.397, 19.862], [8.515, 7.278, 24.196], [9.276, 5.197, 18.048], [8.518, 0.284, 24.195], [6.912, 0.377, 20.525], [8.516, 3.776, 24.19], [4.413, 9.022, 23.759], [0.43, 8.947, 20.064], [0.414, 9.02, 22.184], [4.369, 0.258, 20.43], [0.263, 4.686, 16.691], [6.834, 3.792, 20.489], [0.458, 3.779, 24.133], [9.678, 0.124, 20.036], [6.807, 2.0, 18.458], [9.528, 3.946, 20.322], [2.942, 9.024, 22.371], [9.7, 7.488, 19.384], [1.602, 9.252, 18.456], [2.961, 0.238, 19.0], [8.194, 2.028, 22.371], [0.458, 0.277, 24.133], [7.08, 7.277, 22.662], [1.332, 5.484, 18.354], [3.266, 7.275, 24.186], [9.665, 9.026, 23.77], [5.333, 5.589, 20.046], [8.193, 9.029, 22.384], [2.939, 5.526, 22.37], [8.266, 10.152, 15.186], [0.421, 2.026, 22.178], [6.74, 7.204, 20.517], [4.296, 3.688, 20.32], [0.413, 5.53, 22.182], [2.945, 2.024, 22.377], [5.707, 3.782, 24.134], [8.156, 0.417, 18.799], [3.267, 0.273, 24.19], [5.636, 8.984, 20.013], [1.553, 1.802, 18.674], [9.354, 2.186, 18.572], [0.057, 5.838, 15.127], [7.081, 0.278, 22.667], [1.48, 7.228, 20.553], [8.192, 5.528, 22.38], [5.706, 7.272, 24.129], [8.087, 3.768, 18.92], [7.078, 3.778, 22.662], [0.199, 2.07, 20.131], [4.413, 2.025, 23.766], [9.119, 10.394, 17.026], [5.667, 2.032, 22.183], [3.943, 5.277, 18.514], [0.457, 7.278, 24.143], [5.668, 9.021, 22.176], [1.829, 3.775, 22.661], [1.83, 0.274, 22.663], [3.157, 7.351, 17.863], [4.582, 8.711, 13.234], [0.688, 1.352, 16.518], [5.614, 3.783, 16.146], [4.424, 9.489, 18.222], [6.744, 9.222, 15.816], [9.304, 8.163, 15.261], [7.666, 3.57, 14.916], [4.079, 1.943, 18.432], [3.228, 5.718, 13.707], [7.096, 7.353, 13.414], [9.72, 3.176, 15.983], [8.099, 7.479, 17.381], [5.268, 0.778, 16.537], [1.466, 7.929, 14.685], [0.286, 0.477, 14.354], [2.622, 9.83, 14.061], [6.502, 5.284, 18.27]]}, "run_times": ["melt and quench of 2 cells with the learned potential PET-MAD, 64 runs (162 atoms): 1,971 to 5,144 s each on 4 vCPUs (AMD EPYC, Intel Xeon).", "r²SCAN relaxation, 126 runs (162 atoms): 99 to 1,410 s each on 16 vCPUs (AMD EPYC, Intel Xeon).", "HSE06 single point, 4 runs (162 atoms): 381 to 1,614 s each on 16 vCPUs (AMD EPYC, Intel Xeon)."]}